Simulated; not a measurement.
{"formula": "Sr2ZnO3", "space_group": "Immm", "property": "effective masses", "method": {"name": "r²SCAN without spin–orbit coupling or phonons, as the bare bands' conductivity masses, averaged over each edge's carriers at 300 K", "program": "The DFT code and BoltzTraP2 26.3.1", "known_error": "In our tests against HSE06 with spin–orbit coupling, r²SCAN's mean masses were 8% off for the electrons of 12 semiconductors and 13% off for the holes of nine, which were mostly too light."}, "notes": ["A carrier's mass is the harmonic mean over directions.", "The distance to the next band is the least at one k-point, among the states within 0.1 eV of the edge.", "Coordinates of k are in the reciprocal axes of the conventional cell.", "The remaining notes are on the crystal's structure and ground state.", "The gap of an oxide of Zn, Cd, In or tetravalent Sn in r²SCAN is often half the real one."], "caution": "The crystal's structure or ground state is in some doubt; see the notes after the results.", "structure": {"cell": {"a": 3.478, "b": 3.977, "c": 12.941}, "sites": [["Sr", "4i", 0, 0, 0.3501], ["Zn", "2a", 0, 0, 0], ["O", "2d", 0.5, 0, 0.5], ["O", "4i", 0, 0, 0.1571]], "relaxed_in": "r²SCAN", "starting_structure": "a calculated one from the Open Quantum Materials Database"}, "values": {"electron_mass_mₑ": 0.55, "electron_masses_by_direction_mₑ": {"along a": 0.47, "along b": 0.54, "along c": 0.67}, "electron_density_of_states_mass_mₑ": 0.74, "effective_density_of_conduction_states_at_300_K_per_cm3": 1.6e+19, "conduction_bottom_at": "Γ", "distance_to_the_next_conduction_band_eV": 2.5, "hole_mass_mₑ": 2.2, "hole_masses_by_direction_mₑ": {"along b": 0.91, "along c": 5.9, "along a": 13}, "hole_density_of_states_mass_mₑ": 4.9, "effective_density_of_valence_states_at_300_K_per_cm3": 2.7e+20, "valence_top_at": "zone-boundary point k = (0.5, 0.5, 0)", "distance_to_the_next_valence_band_eV": 0.94}, "ground_state": {"method": "r²SCAN", "program": "dft", "energy_above_hull_meV_per_atom": 90, "magnetic_order": "none"}, "notes_on_the_results": {"notes": ["The remaining notes are on the crystal's structure and ground state.", "Another structure of this formula, one built by analogy with a form of Sr₂ZnS₃, in space group Pnma, lies 85 meV per atom below the crystal."]}, "run_times": {"this_property": ["r²SCAN single point with band energies, 5 runs (6 atoms, 144 k-points): from 10 s (bands at 110 k-points) to 17 s (bands at 320 k-points) on 4 vCPUs (AMD EPYC), summing to 74 s.", "BoltzTraP2, band interpolation and Boltzmann transport (6 atoms, 2 bands, 618 irreducible k-points): 6 s on 4 vCPUs (Intel Xeon).", "Together these used 5.3 vCPU-minutes."]}}